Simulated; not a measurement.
{"formula": "Mn2Ti3O8", "space_group": "C2/m", "property": "effective masses", "method": {"name": "r²SCAN+U without spin–orbit coupling or phonons, as the bare bands' conductivity masses, averaged over each edge's carriers at 300 K", "program": "The DFT code and BoltzTraP2 26.3.1"}, "notes": ["A carrier's mass is the harmonic mean over directions.", "The distance to the next band is the least at one k-point, among the states within 0.1 eV of the edge.", "The moments are held in their order, which a real crystal may have lost at 300 K. Another order, even of nearly the same energy, can halve or double a heavy mass.", "Values are capped at 50 mₑ. A heavier mass is only rough, and the interpolation's noise can make it far too light.", "These masses can depend strongly on the U, and with the same U two codes differed by a quarter in one of our tests. Real carriers in such a crystal may hop as small polarons, which are left out.", "The remaining notes are on the crystal's structure and ground state.", "In our tests on oxides of divalent Mn or Ni, the gap in r²SCAN with a U was mostly too narrow, by up to 1.8 eV.", "r²SCAN+U can choose the wrong magnetic order, or give one to a crystal that really has none."], "caution": "Some of these results are doubtful; see the notes after them.", "structure": {"cell": {"a": 10.562, "b": 5.985, "c": 5.001, "beta": 111.04}, "sites": [["Mn", "4i", 0.2795, 0, 0.845], ["Ti", "2a", 0, 0, 0], ["Ti", "4h", 0, 0.2661, 0.5], ["O", "4i", 0.1042, 0, 0.413], ["O", "4i", 0.3953, 0, 0.5705], ["O", "8j", 0.1116, 0.2245, 0.9016]], "relaxed_in": "r²SCAN+U (U = 1.7 eV on Mn and 1.4 eV on Ti)", "starting_structure": "a calculated one from the Alexandria database"}, "values": {"electron_mass_mₑ": 2.3, "electron_masses_by_direction_mₑ": {"along b": 1.6, "at 2° from c": 1.7, "at 2° from the normal to the bc plane": 18}, "electron_density_of_states_mass_mₑ": 3.8, "effective_density_of_conduction_states_at_300_K_per_cm3": 1.9e+20, "distance_to_the_next_conduction_band_of_its_spin_eV": 0.0, "hole_mass_mₑ": 4.7, "hole_masses_by_direction_mₑ": {"along b": 2.5, "along a": 4.6, "normal to the ab plane": "over 50"}, "hole_density_of_states_mass_mₑ": 4.9, "effective_density_of_valence_states_at_300_K_per_cm3": 2.7e+20, "distance_to_the_next_valence_band_of_its_spin_eV": 0.28}, "ground_state": {"method": "r²SCAN+U", "program": "dft", "energy_above_hull_meV_per_atom": 35, "magnetic_order": "antiferromagnetic"}, "notes_on_the_results": {"notes": ["Holes: 2.48 mₑ along b, 4.60 along a and 71 normal to the ab plane, with a harmonic mean of 4.73. Their density-of-states mass, with all bands and valleys, is 4.89 mₑ. At the edge's own wavevector, the next band of its spin lies 0.39 eV lower. Among the states within 0.1 eV of the edge, that vertical distance falls to about 0.28 eV.", "The magnetic cell is twice as large as the crystal's primitive cell. That folds the bands, so the next band can be the same one, brought from another wavevector."], "on_the_method": {"known_error": "We have no test on magnets or on bands as narrow as its holes', whose masses depend strongly on the functional and the U, and whose real carriers often hop as small polarons."}}, "run_times": {"this_property": ["r²SCAN+U single point with band energies, 5 runs (26 atoms, 192 k-points, spin-polarised): from 31 s (bands at 57 k-points) to 85 s (bands at 298 k-points) on 16 vCPUs (AMD EPYC), summing to 5.7 min.", "BoltzTraP2, band interpolation and Boltzmann transport (26 atoms, 12 bands, 579 irreducible k-points): 6 s on 4 vCPUs (AMD EPYC).", "Together these used 92 vCPU-minutes."]}}